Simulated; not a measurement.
{"formula": "SrV4O10", "space_group": "Cm", "property": "band gap and magnetic moments under pressure", "method": {"name": "r²SCAN+U (U = 1 eV on V), from cells of slightly less and more volume with the shape and atoms relaxed, at 0 K", "program": "dft", "known_error": "In our tests of r²SCAN on nine mostly stiff crystals without moments, the gap's dE/d ln V was on average 1.0 eV from the measured one and its dE/dP 7 meV per GPa, though a soft crystal's error per GPa can be many times that, and those tests say nothing of a magnet's slopes."}, "notes": ["The remaining notes are on the crystal's structure and ground state.", "r²SCAN+U can choose the wrong magnetic order, or give one to a crystal that really has none.", "A U can give moments to a compound with one d electron that really has none, as it does the metal SrVO₃, and VO₂, whose ions really pair."], "caution": "Some of these results are doubtful; see the notes after them.", "values": {"gap_slope_with_pressure_meV_per_GPa": -27.6, "gap_slope_with_log_volume_eV": 2.5, "least_direct_gap_slope_with_log_volume_eV": 0.98, "log_moment_slope_with_log_volume": 0.21, "hydrostatic_bulk_modulus_GPa": 90.6}, "structure": {"cell": {"a": 11.649, "b": 3.704, "c": 8.92, "beta": 91.67}, "sites": [["Sr", "2a", 0, 0, 0], ["V", "2a", 0.1714, 0, 0.3622], ["V", "2a", 0.3431, 0, 0.6866], ["V", "2a", 0.469, 0, 0.3654], ["V", "2a", 0.6398, 0, 0.6846], ["O", "2a", 0.0046, 0, 0.393], ["O", "2a", 0.1725, 0, 0.6438], ["O", "2a", 0.174, 0, 0.182], ["O", "2a", 0.3207, 0, 0.4213], ["O", "2a", 0.3701, 0, 0.8678], ["O", "2a", 0.46, 0, 0.1795], ["O", "2a", 0.4824, 0, 0.6198], ["O", "2a", 0.6148, 0, 0.8653], ["O", "2a", 0.6404, 0, 0.4143], ["O", "2a", 0.8072, 0, 0.6662]], "relaxed_in": "r²SCAN+U (U = 1 eV on V)", "starting_structure": "a calculated one from the Materials Project"}, "ground_state": {"method": "r²SCAN+U", "program": "dft", "energy_above_hull_meV_per_atom": 19, "band_gap_eV": 0.62, "magnetic_order": "ferromagnetic", "kind_of_order_is_decided_in_this_method": false}, "notes_on_the_results": {"notes": ["With 2% less and more volume (steps of 0.02 in ln V), and the shape and atoms relaxed, in the same magnetic order, the pressure changes by +1.88 and −1.75 GPa, which is a bulk modulus of 90.6 GPa. Each 1% of volume changes a by 0.27%, b by 0.08% and c by 0.66%, and the angles too.", "The r²SCAN+U gap changes by −52 meV when squeezed and by +48 meV when stretched, so dE/d ln V is 2.50 eV and dE/dP is −27.6 meV per GPa.", "The least direct gap changes by −22 meV when squeezed and by +17 meV when stretched, so its dE/d ln V is 0.98 eV and its dE/dP is −10.8 meV per GPa.", "The integral of the spin density's size, which is 0.21 μB per atom, changes by −0.41% when squeezed and by +0.41% when stretched, so d ln m/d ln V is 0.21. The net moment doesn't change.", "A slope of under 1 eV in the volume is within the method's error, so even its sign is unsure.", "The remaining notes are on the crystal's structure and ground state.", "The crystal lies 19 meV per atom above another structure of this formula, one from the Materials Project in space group P-1.", "The magnetic order is undecided, since the lowest states are too close to rank with confidence."]}, "run_times": {"this_property": ["r²SCAN+U relaxation in a fixed cell, 7 runs (15 atoms, 240 k-points, spin-polarised): from 52 s (4 steps) to 1.9 min (9 steps) on 16 vCPUs (AMD EPYC), summing to 10 min.", "r²SCAN+U single point with band energies, 3 runs (15 atoms, 240 k-points, spin-polarised): from 25 s (bands at 34 k-points) to 27 s (bands at 35 k-points) on 16 vCPUs (AMD EPYC), summing to 78 s.", "Together these used 3.0 vCPU-hours."]}}